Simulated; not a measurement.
{"material": "amorphous Si₇₀Al₁₃Zr₉Y₈ oxynitride with 38% N", "nominal_atomic_percent": {"Al": 5.01, "N": 23.34, "O": 38.08, "Si": 27.0, "Y": 3.09, "Zr": 3.47}, "how_its_cells_were_made": "The learned potential PET-MAD-S 1.6 cooled 6 melts of about 100 atoms (starting temperature 3800 to 4400 K) at 84 to 96 K/ps, with its pressure corrected to DFT's, to 45% of their starting temperature, and then to 300 K in a few ps. VASP, in r²SCAN+rVV10 without spin, then relaxed each glass's atoms and volume at 0 K. Springs kept the hot anions from pairing. So fast a quench leaves more disorder than a real glass has, and the composition may really crystallise or unmix.", "cell": "Number 6 of 6. One cell's values scatter about the glass's.", "atoms_in_the_cell": {"Al": 5, "N": 24, "O": 40, "Si": 28, "Y": 3, "Zr": 4}, "structure": {"method": "A learned potential's quench, last relaxed in r²SCAN+rVV10 by our DFT code.", "cubic_cell_side_angstrom": 10.886, "positions_angstrom": {"Al": [[4.13, 8.74, 8.2], [4.99, 3.3, 6.09], [6.96, 7.54, 4.09], [4.02, 9.7, 10.86], [7.76, 5.93, 9.3]], "N": [[8.44, 3.37, 2.66], [9.47, 2.81, 7.17], [0.0, 9.3, 8.83], [1.67, 2.39, 10.8], [9.85, 5.74, 7.3], [7.27, 6.52, 7.57], [2.32, 1.69, 3.42], [4.48, 7.11, 7.59], [3.05, 0.71, 5.9], [1.67, 5.19, 7.18], [2.06, 0.81, 8.46], [8.22, 5.23, 0.55], [1.0, 10.3, 4.91], [2.15, 6.64, 2.42], [6.55, 2.39, 6.46], [9.11, 9.7, 4.71], [8.96, 1.9, 4.94], [8.11, 4.16, 8.89], [6.83, 6.11, 2.93], [4.87, 10.46, 4.0], [8.11, 4.59, 5.48], [7.07, 9.0, 2.87], [10.11, 9.61, 2.43], [3.57, 9.03, 6.31]], "O": [[10.48, 3.94, 1.03], [8.33, 9.69, 9.81], [2.97, 3.98, 2.52], [2.74, 3.76, 5.18], [10.55, 1.72, 2.67], [10.25, 6.16, 2.52], [10.83, 4.3, 9.27], [8.85, 8.76, 7.32], [4.85, 3.24, 4.25], [0.77, 1.97, 5.71], [5.21, 9.24, 9.59], [8.38, 7.01, 5.02], [0.37, 7.86, 4.18], [8.34, 2.46, 0.07], [4.33, 8.16, 2.66], [0.84, 5.35, 4.48], [7.32, 10.7, 6.72], [5.24, 4.89, 6.63], [0.77, 10.8, 0.19], [3.5, 4.6, 10.05], [5.85, 5.64, 9.37], [2.51, 8.95, 8.93], [0.52, 8.25, 0.31], [9.06, 7.23, 9.63], [5.45, 7.41, 4.96], [3.23, 8.21, 0.37], [3.18, 6.35, 5.14], [1.86, 9.42, 2.2], [5.32, 10.04, 1.21], [5.38, 5.23, 0.98], [8.12, 0.61, 2.71], [4.93, 0.42, 7.68], [0.92, 6.77, 9.22], [7.14, 1.39, 8.89], [0.88, 7.83, 6.82], [6.78, 7.35, 0.37], [5.88, 3.22, 10.22], [10.05, 0.14, 6.81], [3.82, 2.76, 7.45], [3.33, 0.31, 10.75]], "Si": [[5.4, 9.5, 2.79], [9.65, 4.18, 8.17], [10.74, 9.38, 4.09], [8.49, 9.98, 3.12], [3.29, 3.01, 3.8], [5.03, 4.59, 10.37], [7.39, 2.83, 9.66], [9.04, 1.88, 3.24], [0.56, 6.39, 7.55], [9.31, 8.73, 8.89], [10.15, 1.69, 6.15], [1.91, 0.85, 10.23], [6.87, 5.96, 1.25], [5.69, 5.98, 7.69], [1.7, 0.96, 4.8], [8.09, 2.99, 6.01], [8.39, 6.05, 6.4], [3.95, 10.31, 5.29], [1.13, 8.36, 9.62], [4.16, 7.42, 5.96], [8.75, 10.05, 6.34], [2.8, 8.09, 1.93], [0.74, 6.54, 3.35], [8.85, 3.66, 1.03], [6.49, 1.02, 7.44], [2.05, 5.16, 5.59], [0.5, 9.64, 1.29], [3.43, 1.19, 7.51]], "Y": [[2.06, 3.62, 8.84], [4.3, 5.72, 3.11], [10.5, 5.98, 0.14]], "Zr": [[1.21, 2.76, 1.78], [6.81, 9.21, 0.0], [1.22, 9.8, 7.11], [8.61, 5.2, 3.58]]}}, "density": {"method": "The volume that VASP's r²SCAN+rVV10 gave after the learned potential's quench.", "known_error": "It was 4% from the measured density (root mean square) in 45 oxide glasses and dense films.", "g_per_cm3": 3.25}, "thermal_conductivity": {"method": "Calculated by the harmonic theory of Allen and Feldman, in r²SCAN+rVV10 without spin, by our plane-wave PAW DFT code. That relaxed the cell's atoms again at its volume, to 0.003 eV/Å, and found its force constants by perturbation theory, at 500 eV and Γ. They were interpolated to 4×4×4 wavevectors, with the long-ranged forces of the Born charges. A mode's diffusivity sums its couplings to the others by the heat flux, and we gave that sum's delta function a Gaussian's standard deviation of 1.5 meV, which is four spacings of the lower half of the modes. The modes have Bose–Einstein statistics, and the structure is frozen at every temperature. Anharmonicity, the long free paths of sound waves, any electrons' heat and a film's interfaces are left out.", "known_error": "It usually reads low, and it failed its check on films. For about 55 bulk oxide glasses at room temperature, it gave a median 0.8 of the measured value, and 0.65 to 1.1 for eight in ten. About a quarter of those were measured as diffusivities, which we multiplied by our own heat capacities. For 19 oxide and nitride films the median was 0.8 too, but that range was 0.5 to 1.6, and it predicted the changes between one laboratory's films no better than assuming none. In–Zn and In–Ga–Zn oxides read 0.45 to 0.75, and no oxide of Hf or Zr could be checked. Other temperatures are nearly unchecked, and the cold values can be much lower still, as Si₃N₄'s was at 100 K.", "at_300_k_w_per_m_k": 0.912, "along_x_y_and_z_at_300_k_w_per_m_k": [0.895, 0.832, 1.01], "by_temperature_w_per_m_k": {"100 K": 0.398, "150 K": 0.587, "200 K": 0.728, "250 K": 0.833, "300 K": 0.912, "400 K": 1.02, "500 K": 1.09, "600 K": 1.13}}, "dielectric_response": {"method": "Perturbation theory in r²SCAN+rVV10 by our DFT code, on a shifted 2×2×2 mesh, with the ions' part from the harmonic modes at Γ. One soft mode can dominate that part in a cell.", "known_error": "These weren't themselves checked against measurements. In 356 oxide cells both constants were a median 2% above those of a method in VASP, whose static constant erred by about 25% against measured oxides. That one was 1.6 to 1.8 times too high for five of nine films with much La or Zr, and only 0.4 to 0.6 of the four highest measured constants, those of Nb₂O₅, SrTa₂O₆, LaLuO₃ and a bismuth borate.", "electronic_dielectric_constant": 3.38, "static_dielectric_constant": 9.29, "mean_born_charges_e": {"Al": 2.85, "N": -2.32, "O": -1.96, "Si": 3.23, "Y": 3.81, "Zr": 4.47}}, "run_times": ["r²SCAN+rVV10 relaxation, perturbation theory with a field and Allen–Feldman sums in our DFT code (104 atoms): 471 s on 16 vCPUs (AMD EPYC)."]}